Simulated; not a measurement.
{"formula": "GeO", "space_group": "Pca2_1", "property": "point defect", "of": {"defect": "F on O's site"}, "method": {"name": "r²SCAN+rVV10 supercell at one k-point, searched from several starting structures in PBEsol, corrected for its size, and set against HSE06's band edges", "program": "VASP 6.6.1, with our DFT code for the band edges and the permittivity, and pydefect 0.10.1 for the correction"}, "notes": ["Charges from +1 to −3 were calculated, in a supercell of 64 atoms whose images lie 10.5 Å apart. There, at one mean-value k-point, away from Γ, VASP relaxed 20 defect structures with PBEsol, and then, with r²SCAN+rVV10, the best at each charge that the defect held. A relaxation stops, often at its first step in the second functional, once it is predicted to gain under 4 meV more in the first or 8 meV in the second, and that gain is counted. One that runs out of steps may have up to 50 meV left. The size correction (after Kumagai and Oba) uses a static permittivity of 8.1 to 11.7 by axis.", "The remaining notes are on the crystal's structure and ground state.", "The gap in r²SCAN+rVV10 is typically 20 to 30% too narrow, by our tests."], "caution": "Some of these results are doubtful; see the notes after them.", "structure": {"cell": {"a": 5.054, "b": 5.268, "c": 4.739}, "sites": [["Ge", "4a", 0.0372, 0.22, 0], ["O", "4a", 0.1232, 0.0951, 0.369]], "relaxed_in": "r²SCAN+rVV10", "starting_structure": "a guess, made by putting other elements into another crystal's structure, and relaxing or resizing it with learned potentials"}, "values": {"host_band_gap_eV": 2.71, "stable_charges": null, "transition_levels": [{"charges": "+1/0", "above_valence_band_eV": null, "below_conduction_band_eV": null}, {"charges": "0/-1", "above_valence_band_eV": null, "below_conduction_band_eV": null}], "formation_energy_with_fermi_level_at_valence_band_top_eV": {"+1": -0.1, "0": null, "-1": 2.91}, "formation_energy_with_fermi_level_in_mid_gap_eV": null, "growth_for_these_energies": {"favours_the_defect": "most", "chemical_potentials_from_elements_at_0_K_eV": {"F": -3.33, "O": -2.85}, "in_equilibrium_with": ["the phases into which the crystal would decompose, in its place", "elemental Ge", "solid GeO₂ from the Materials Project", "solid Ge₃F₈ from the Materials Project"]}, "unpaired_electrons": {"+1": 0, "0": 1, "-1": 0}}, "ground_state": {"method": "r²SCAN+rVV10", "program": "our DFT code", "energy_above_hull_meV_per_atom": 170, "magnetic_order": "none"}, "notes_on_the_results": {"notes": ["Aligned by the mean electrostatic potential, HSE06's valence-band top lies 0.26 eV below r²SCAN+rVV10's, and its conduction-band bottom 0.29 eV above r²SCAN+rVV10's, whose gap is 2.16 eV with the supercell's settings. Unless it is said below, a deep level stays put while those edges move, so its depth changes by that edge's shift.", "At a charge of +1, it has 3 Ge at 2.09 to 2.22 Å, where O had 3 Ge at 1.92 to 1.95 Å. At a charge of −1, it has 3 Ge at 2.07 to 2.46 Å, where O had 3 Ge at 1.92 to 1.95 Å (of which 3 Ge are now 2.99 to 3.17 Å away), and lies 2.3 Å off the site. At a charge of −3, it has 4 Ge at 2.23 to 2.50 Å and 1 O at 2.69 Å, where O had 3 Ge at 1.92 to 1.95 Å and 1 O at 2.86 Å (of which 2 Ge are now 3.03 to 3.57 Å away), and lies 2.4 Å off the site, and one Ge atom has moved 1.0 Å towards the defect's site. At a charge of 0 the defect has the localised electron. 54% of its orbital is on one Ge. The Ge's 2 bonds to O, of 1.91 Å, lengthen by 0.08 Å, and its bond to F, of 2.12 Å, lengthens by 0.59 Å. The Ge moves 0.38 Å relative to those neighbours. Another bond of 2.22 Å, between one F and one Ge, shortens by 0.23 Å.", "These energies put the crystal 170 meV per atom above its competing phases of other formulas, so it is taken as level with them, which narrows the chemical potentials' range or fixes them.", "The following capture's numbers are only for information, and aren't settled, since the energy of one of its two charges isn't. At a charge of 0 the defect can capture a hole from the valence-band top, which frees 1.46 eV. The atoms then move, by 5.0 amu^½ Å in mass-weighted distance, and give 0.73 eV to phonons, so the emission peaks at 0.74 eV. Of that relaxation, 0.17 eV is the correction for the cell's size, mostly for the ions' polarisation beyond it. The motion and its forces are only those within the cell. By the forces that set off that motion, the phonons' mean energy is 39 meV, and so the Huang–Rhys factor is 19. That makes the band 0.40 eV wide at half its height in the cold, and 0.50 eV at 300 K. The two states' parabolas cross 0.19 eV up, which is the classical barrier to capture without light. Any error in HSE06's gap passes into these energies.", "At a charge of 0 the electron is loosely trapped. In our tests such ones came out up to 1.1 eV deeper than in HSE06, so that charge's energy and levels aren't settled. A charge more negative than −1 would be unusual for this defect, and isn't counted. Its last electrons may be trapped on the host's atoms beside it. That charge may be the lowest in mid-gap, so the energy there isn't settled. Whether a charge more negative than −1 is stable isn't known, since that turns on an energy that this method can't give.", "These numbers aren't settled, and are only for information. The charges that came out stable are +1, 0, −1 and −3. With the Fermi level at the valence-band top, the formation energy came out at 1.36 eV at a charge of 0, 5.16 eV at −2 and 7.40 eV at −3. A localised carrier's energy is from an orbital of the distorted cell without it, and moves with its band edge from r²SCAN to HSE06. Counted from the valence-band top, the runs put the level (+1/0) at 1.47 eV, the level (0/−1) at 1.55 eV and the level (−1/−3) at 2.24 eV. In mid-gap the formation energy came out at 1.25 eV.", "F₂ and O₂ are taken as no richer than at 1000 K and 1 bar, and all else is at 0 K. With the Fermi level less than 0.10 eV above the valence-band top its energy is below zero, so it would form until it had pushed the Fermi level back. No growth is in equilibrium with so unstable a crystal. Its own atoms' chemical potentials are on average 0.17 eV higher than those that are used, and one element's may be many times that, which would shift the formation energies, but not the levels.", "At a charge of −1 and −3 it has moved so far that it is really an interstitial beside a vacancy. Only the nearest neighbours are listed, so longer bonds may be left out. HSE06 often makes so wide a gap too narrow, by a few tenths of an eV or, in the widest, by over 2 eV, so levels may lie further from one edge or both than is given, and one just inside the true gap may be missed. The edges' error also passes into the formation energies of charged states, and of those with a shallow or localised carrier."], "on_the_method": {"known_error": "Twenty donors' levels were 0.15 eV from measured ones on average, but the seven deeper than 0.1 eV were 0.4 off and the worst 1.4; formation energies were 0.5 eV off for Schottky and Frenkel pairs, nearly all in halides, and a like calculation of neutral oxygen vacancies was 0.8 eV off."}}, "run_times": {"this_property": ["Our DFT code, r²SCAN single point, 2 runs (8 atoms): 8 s (96 k-points) and 16 s (300 k-points) on 4 vCPUs (AMD EPYC).", "Our DFT code, r²SCAN single point with band energies, 2 runs (8 atoms, 96 k-points): 10 s (bands at 21 k-points) and 19 s (bands at 114 k-points) on 4 vCPUs (AMD EPYC).", "Our DFT code, HSE06 single point with band energies (8 atoms, 5×5×5 k-mesh, bands at 2 k-points): 34 s on 16 vCPUs (AMD EPYC).", "Our DFT code, r²SCAN single point with band energies (8 atoms, 192 k-points, bands at 4 k-points): 9 s on 4 vCPUs (AMD EPYC).", "Our DFT code, r²SCAN DFPT Γ-point phonons, permittivity and Born charges with their ground state (8 atoms, 108 k-points, further k-points of its own for the field's response): 20 s on 16 vCPUs (AMD EPYC).", "pydefect, finite-size charge corrections, 25 runs: 1 to 3 s each on 4 vCPUs (AMD EPYC), summing to 57 s.", "Its runs, timed or not, include those on the perfect crystal, and any on an element, but not those behind its hull of competing phases."]}}